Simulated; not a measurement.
{"material": "monolayer PtTe₂ on NiAl(110)", "family": "contacts to monolayer semiconductors", "design": {"channel": "1T-PtTe2", "contact": "NiAl", "face": null}, "system": "monolayer PtTe₂ on NiAl(110)", "channel": "PtTe₂", "contact": "NiAl", "contact_structure": "B2", "contact_face": "(110)", "method": "One unstrained sheet on a slab of the contact, relaxed in r²SCAN+rVV10 by our DFT code, with 0.1 eV of Gaussian smearing, from a structure that the learned potential PET-MAD had chosen and relaxed. The free sheet's HSE06 band edges, with spin–orbit shifts from r²SCAN in VASP, are placed by the electrostatic potential at the sheet's innermost atoms. The values are the cells' weighted mean.", "check_against_measurements": {"summary": "Against published spectra of 18 monolayers on clean conductors (such as those of Bruix et al.), hole barriers were 0.20 eV off (root mean square, and 0.64 at worst), and the change from one channel to another 0.13 eV off, while three monolayer transistors' electron barriers (Xing et al. and Liu et al.) were 0.16 to 0.63 eV under the calculated ones. The change from one contact to another is much less sure: in those spectra it was 0.23 eV off, no better than predicting no change (0.20), and in devices, mostly of thicker flakes that were calculated as one sheet, it was 0.34 eV off against 0.42, a gain that rests on one laboratory's series, with only 5 of 14 large calculated changes measured at half their size or more. One more measured contact gave no result, as its relaxation didn't settle. A later comparison, with one spectrum each of MoSSe, WSSe, PtTe₂, phosphorene, arsenene and PbI₂ (such as that of Sakano et al.), was worse: their hole barriers were 0.38 eV off (0.73 for phosphorene), and a change of channel 0.41 eV, against 0.73 for predicting none. Beyond those, only the dichalcogenides of Mo and W, PtSe₂, InSe and GaSe were compared. The other properties, the metallic compounds and most of the other contacts weren't.", "properties": {"electron barrier": {"bar": "missed, with an error of 0.23 eV in a change of contact in spectra, against 0.20 for predicting no change, though it met the bar in devices and, over all the spectra, for a change of channel", "least_change_taken_as_resolved": "0.45 eV"}, "hole barrier": {"bar": "missed, with an error of 0.23 eV in a change of contact in spectra, against 0.20 for predicting no change, though it met the bar in devices and, over all the spectra, for a change of channel", "least_change_taken_as_resolved": "0.45 eV"}}, "failed": {"a barrier's change between two contacts, against spectra": "an error in a change of 0.23 eV, against a bar of 0.40 and 0.20 for predicting no change, though it beat that against devices"}}, "limits": "This is an ideal, clean and static contact to an undoped sheet, unlike a metal that is evaporated straight onto one. The free sheet's edges are moved rigidly, which leaves out the contact's screening of the gap and the mixing of their states. Barriers read from transistors can be far lower. Only pure Fe, Co and Ni have spin, and no charge density wave is looked for, though a contact's free top layer can relax into one. The sheet can shift one thin slab's work function by up to about 0.3 eV.", "caution": "Some of these results are doubtful; see the notes after them.", "definitions": "The electron barrier is the sheet's conduction edge less the Fermi level, and the hole barrier the Fermi level less its valence edge. The spacing is between the two facing planes of atoms. The work of separation parts the two without letting either relax.", "free_sheet": {"structure": "1T", "lattice_A": [3.959, 3.959], "ionisation_energy_eV": 4.578, "electron_affinity_eV": 3.926}, "values": {"electron_barrier_eV": 0.855, "hole_barrier_eV": -0.204, "work_function_of_slab_underside_eV": 4.908, "vacuum_level_change_on_adding_sheet_eV": -0.308, "rigid_work_of_separation_J_per_m2": 1.085, "spacing_between_outer_planes_A": 2.554}, "cells": [{"contact_thickness": "5 planes", "contact_strains": [0.0285, -0.0202], "area_A2": 81.43, "weight": 0.5, "values": {"electron_barrier_eV": 0.847, "hole_barrier_eV": -0.196, "work_function_of_slab_underside_eV": 4.907, "vacuum_level_change_on_adding_sheet_eV": -0.314, "rigid_work_of_separation_J_per_m2": 1.086, "spacing_between_outer_planes_A": 2.558}, "largest_force_eV_per_A": 0.039, "structure_from_learned_potential": {"cell_A": [[3.959, 0.0, 0.0], [0.0, 20.569, 0.0], [0.0, 0.0, 27.572]], "symbols": ["Te", "Pt", "Te", "Te", "Pt", "Te", "Te", "Pt", "Te", "Te", "Pt", "Te", "Te", "Pt", "Te", "Te", "Pt", "Te", "Al", "Al", "Al", "Al", "Al", "Al", "Al", "Ni", "Ni", "Ni", "Ni", "Ni", "Ni", "Ni", "Al", "Al", "Al", "Al", "Al", "Al", "Al", "Ni", "Ni", "Ni", "Ni", "Ni", "Ni", "Ni", "Al", "Al", "Al", "Al", "Al", "Al", "Al", "Ni", "Ni", "Ni", "Ni", "Ni", "Ni", "Ni", "Al", "Al", "Al", "Al", "Al", "Al", "Al", "Ni", "Ni", "Ni", "Ni", "Ni", "Ni", "Ni", "Al", "Al", "Al", "Al", "Al", "Al", "Al", "Ni", "Ni", "Ni", "Ni", "Ni", "Ni", "Ni"], "positions_A": [[1.971, 8.087, 20.479], [1.975, 10.426, 19.11], [3.956, 9.286, 17.74], [3.954, 11.577, 20.545], [3.965, 13.863, 19.107], [5.945, 12.749, 17.64], [1.987, 14.966, 20.572], [1.995, 17.247, 19.143], [3.98, 16.165, 17.645], [3.974, 18.412, 20.554], [3.969, 20.657, 19.067], [5.95, 19.484, 17.633], [1.99, 21.764, 20.547], [1.979, 24.112, 19.158], [3.962, 22.987, 17.772], [3.958, 25.308, 20.514], [3.953, 27.538, 19.028], [5.936, 26.42, 17.394], [0.002, 0.025, 15.081], [0.001, 2.937, 15.095], [0.001, 5.881, 15.076], [0.0, 8.809, 15.076], [0.001, 11.737, 15.073], [0.0, 14.68, 15.099], [0.0, 17.642, 15.101], [1.979, 1.451, 14.974], [1.981, 4.449, 15.036], [1.979, 7.32, 15.036], [1.979, 10.299, 14.958], [1.982, 13.173, 15.13], [1.978, 16.142, 14.992], [1.982, 19.148, 15.13], [1.979, 0.0, 13.091], [1.979, 2.938, 13.091], [1.979, 5.877, 13.091], [1.979, 8.816, 13.091], [1.979, 11.754, 13.091], [1.979, 14.692, 13.091], [1.979, 17.631, 13.091], [0.0, 1.469, 13.069], [0.0, 4.408, 13.069], [0.0, 7.346, 13.069], [0.0, 10.285, 13.069], [0.0, 13.223, 13.069], [0.0, 16.162, 13.069], [0.0, 19.1, 13.069], [0.0, 0.0, 11.079], [0.0, 2.938, 11.079], [0.0, 5.877, 11.079], [0.0, 8.816, 11.079], [0.0, 11.754, 11.079], [0.0, 14.692, 11.079], [0.0, 17.631, 11.079], [1.979, 1.469, 11.08], [1.979, 4.408, 11.08], [1.979, 7.346, 11.08], [1.979, 10.285, 11.08], [1.979, 13.223, 11.08], [1.979, 16.162, 11.08], [1.979, 19.1, 11.08], [1.979, 0.0, 9.059], [1.979, 2.938, 9.059], [1.979, 5.877, 9.059], [1.979, 8.816, 9.059], [1.979, 11.754, 9.059], [1.979, 14.692, 9.059], [1.979, 17.631, 9.059], [0.0, 1.469, 9.113], [0.0, 4.408, 9.113], [0.0, 7.346, 9.113], [0.0, 10.285, 9.113], [0.0, 13.223, 9.113], [0.0, 16.162, 9.113], [0.0, 19.1, 9.113], [0.0, 0.0, 7.0], [0.0, 2.938, 7.0], [0.0, 5.877, 7.0], [0.0, 8.816, 7.0], [0.0, 11.754, 7.0], [0.0, 14.692, 7.0], [0.0, 17.631, 7.0], [1.979, 1.469, 7.16], [1.979, 4.408, 7.16], [1.979, 7.346, 7.16], [1.979, 10.285, 7.16], [1.979, 13.223, 7.16], [1.979, 16.162, 7.16], [1.979, 19.1, 7.16]]}, "structure_after_dft": {"cell_A": [[3.959, 0.0, 0.0], [0.0, 20.569, 0.0], [0.0, 0.0, 27.572]], "symbols": ["Te", "Pt", "Te", "Te", "Pt", "Te", "Te", "Pt", "Te", "Te", "Pt", "Te", "Te", "Pt", "Te", "Te", "Pt", "Te", "Al", "Al", "Al", "Al", "Al", "Al", "Al", "Ni", "Ni", "Ni", "Ni", "Ni", "Ni", "Ni", "Al", "Al", "Al", "Al", "Al", "Al", "Al", "Ni", "Ni", "Ni", "Ni", "Ni", "Ni", "Ni", "Al", "Al", "Al", "Al", "Al", "Al", "Al", "Ni", "Ni", "Ni", "Ni", "Ni", "Ni", "Ni", "Al", "Al", "Al", "Al", "Al", "Al", "Al", "Ni", "Ni", "Ni", "Ni", "Ni", "Ni", "Ni", "Al", "Al", "Al", "Al", "Al", "Al", "Al", "Ni", "Ni", "Ni", "Ni", "Ni", "Ni", "Ni"], "positions_A": [[1.98, 8.102, 20.426], [1.979, 10.439, 19.059], [3.958, 9.292, 17.707], [3.959, 11.584, 20.474], [3.953, 13.87, 19.063], [5.932, 12.765, 17.617], [1.974, 14.962, 20.517], [1.971, 17.245, 19.118], [3.949, 16.19, 17.612], [3.951, 18.422, 20.512], [3.954, 20.65, 19.032], [5.934, 19.468, 17.624], [1.974, 21.747, 20.488], [1.977, 24.104, 19.09], [3.956, 22.966, 17.734], [3.957, 25.306, 20.43], [3.959, 27.544, 18.987], [5.937, 26.411, 17.392], [-0.0, 0.027, 15.057], [-0.0, 2.954, 15.078], [-0.0, 5.882, 15.053], [-0.0, 8.8, 15.064], [-0.0, 11.732, 15.063], [0.0, 14.671, 15.081], [0.0, 17.641, 15.097], [1.979, 1.47, 14.982], [1.979, 4.465, 15.042], [1.979, 7.311, 15.046], [1.979, 10.281, 14.95], [1.979, 13.172, 15.137], [1.981, 16.131, 14.995], [1.979, 19.153, 15.14], [1.979, 0.0, 13.092], [1.979, 2.938, 13.092], [1.979, 5.877, 13.092], [1.979, 8.816, 13.092], [1.979, 11.754, 13.092], [1.979, 14.692, 13.092], [1.979, 17.631, 13.092], [0.0, 1.469, 13.076], [0.0, 4.408, 13.076], [0.0, 7.346, 13.076], [0.0, 10.285, 13.076], [0.0, 13.223, 13.076], [0.0, 16.162, 13.076], [0.0, 19.1, 13.076], [0.0, 0.0, 11.09], [0.0, 2.938, 11.09], [0.0, 5.877, 11.09], [0.0, 8.816, 11.09], [0.0, 11.754, 11.09], [0.0, 14.692, 11.09], [0.0, 17.631, 11.09], [1.979, 1.469, 11.082], [1.979, 4.408, 11.082], [1.979, 7.346, 11.082], [1.979, 10.285, 11.082], [1.979, 13.223, 11.082], [1.979, 16.162, 11.082], [1.979, 19.1, 11.082], [1.979, 0.0, 9.077], [1.979, 2.938, 9.077], [1.979, 5.877, 9.077], [1.979, 8.816, 9.077], [1.979, 11.754, 9.077], [1.979, 14.692, 9.077], [1.979, 17.631, 9.077], [0.0, 1.469, 9.116], [0.0, 4.408, 9.116], [0.0, 7.346, 9.116], [0.0, 10.285, 9.116], [0.0, 13.223, 9.116], [0.0, 16.162, 9.116], [0.0, 19.1, 9.116], [0.0, 0.0, 7.004], [0.0, 2.938, 7.004], [0.0, 5.877, 7.004], [0.0, 8.816, 7.004], [0.0, 11.754, 7.004], [0.0, 14.692, 7.004], [0.0, 17.631, 7.004], [1.979, 1.469, 7.199], [1.979, 4.408, 7.199], [1.979, 7.346, 7.199], [1.979, 10.285, 7.199], [1.979, 13.223, 7.199], [1.979, 16.162, 7.199], [1.979, 19.1, 7.199]]}}, {"contact_thickness": "6 planes", "contact_strains": [0.0285, -0.0202], "area_A2": 81.43, "weight": 0.5, "values": {"electron_barrier_eV": 0.864, "hole_barrier_eV": -0.213, "work_function_of_slab_underside_eV": 4.908, "vacuum_level_change_on_adding_sheet_eV": -0.303, "rigid_work_of_separation_J_per_m2": 1.084, "spacing_between_outer_planes_A": 2.549}, "largest_force_eV_per_A": 0.04, "structure_from_learned_potential": {"cell_A": [[3.959, 0.0, 0.0], [0.0, 20.569, 0.0], [0.0, 0.0, 29.573]], "symbols": ["Te", "Pt", "Te", "Te", "Pt", "Te", "Te", "Pt", "Te", "Te", "Pt", "Te", "Te", "Pt", "Te", "Te", "Pt", "Te", "Al", "Al", "Al", "Al", "Al", "Al", "Al", "Ni", "Ni", "Ni", "Ni", "Ni", "Ni", "Ni", "Al", "Al", "Al", "Al", "Al", "Al", "Al", "Ni", "Ni", "Ni", "Ni", "Ni", "Ni", "Ni", "Al", "Al", "Al", "Al", "Al", "Al", "Al", "Ni", "Ni", "Ni", "Ni", "Ni", "Ni", "Ni", "Al", "Al", "Al", "Al", "Al", "Al", "Al", "Ni", "Ni", "Ni", "Ni", "Ni", "Ni", "Ni", "Al", "Al", "Al", "Al", "Al", "Al", "Al", "Ni", "Ni", "Ni", "Ni", "Ni", "Ni", "Ni", "Al", "Al", "Al", "Al", "Al", "Al", "Al", "Ni", "Ni", "Ni", "Ni", "Ni", "Ni", "Ni"], "positions_A": [[3.948, 0.788, 22.558], [3.954, 3.032, 21.07], [5.935, 1.859, 19.635], [5.933, 4.137, 22.55], [5.932, 6.488, 21.166], [7.913, 5.364, 19.779], [3.954, 7.685, 22.522], [3.954, 9.913, 21.033], [5.934, 8.794, 19.399], [5.934, 11.033, 22.482], [5.935, 13.371, 21.112], [7.917, 12.23, 19.743], [3.956, 14.523, 22.546], [3.954, 16.809, 21.108], [5.935, 15.694, 19.642], [5.933, 17.911, 22.573], [5.928, 20.192, 21.146], [7.91, 19.112, 19.645], [0.001, 0.012, 17.105], [0.002, 2.964, 17.086], [0.001, 5.876, 17.1], [0.002, 8.82, 17.081], [0.002, 11.748, 17.08], [0.001, 14.675, 17.077], [0.001, 17.618, 17.103], [1.981, 1.519, 17.133], [1.98, 4.39, 16.977], [1.98, 7.389, 17.04], [1.981, 10.258, 17.041], [1.98, 13.238, 16.962], [1.98, 16.111, 17.133], [1.98, 19.08, 16.996], [1.979, 0.0, 15.095], [1.979, 2.938, 15.095], [1.979, 5.877, 15.095], [1.979, 8.816, 15.095], [1.979, 11.754, 15.095], [1.979, 14.692, 15.095], [1.979, 17.631, 15.095], [0.0, 1.469, 15.074], [0.0, 4.408, 15.074], [0.0, 7.346, 15.074], [0.0, 10.285, 15.074], [0.0, 13.223, 15.074], [0.0, 16.162, 15.074], [0.0, 19.1, 15.074], [0.0, 0.0, 13.082], [0.0, 2.938, 13.082], [0.0, 5.877, 13.082], [0.0, 8.816, 13.082], [0.0, 11.754, 13.082], [0.0, 14.692, 13.082], [0.0, 17.631, 13.082], [1.979, 1.469, 13.087], [1.979, 4.408, 13.087], [1.979, 7.346, 13.087], [1.979, 10.285, 13.087], [1.979, 13.223, 13.087], [1.979, 16.162, 13.087], [1.979, 19.1, 13.087], [1.979, 0.0, 11.082], [1.979, 2.938, 11.082], [1.979, 5.877, 11.082], [1.979, 8.816, 11.082], [1.979, 11.754, 11.082], [1.979, 14.692, 11.082], [1.979, 17.631, 11.082], [0.0, 1.469, 11.075], [0.0, 4.408, 11.075], [0.0, 7.346, 11.075], [0.0, 10.285, 11.075], [0.0, 13.223, 11.075], [0.0, 16.162, 11.075], [0.0, 19.1, 11.075], [0.0, 0.0, 9.059], [0.0, 2.938, 9.059], [0.0, 5.877, 9.059], [0.0, 8.816, 9.059], [0.0, 11.754, 9.059], [0.0, 14.692, 9.059], [0.0, 17.631, 9.059], [1.979, 1.469, 9.113], [1.979, 4.408, 9.113], [1.979, 7.346, 9.113], [1.979, 10.285, 9.113], [1.979, 13.223, 9.113], [1.979, 16.162, 9.113], [1.979, 19.1, 9.113], [1.979, 0.0, 7.0], [1.979, 2.938, 7.0], [1.979, 5.877, 7.0], [1.979, 8.816, 7.0], [1.979, 11.754, 7.0], [1.979, 14.692, 7.0], [1.979, 17.631, 7.0], [0.0, 1.469, 7.16], [0.0, 4.408, 7.16], [0.0, 7.346, 7.16], [0.0, 10.285, 7.16], [0.0, 13.223, 7.16], [0.0, 16.162, 7.16], [0.0, 19.1, 7.16]]}, "structure_after_dft": {"cell_A": [[3.959, 0.0, 0.0], [0.0, 20.569, 0.0], [0.0, 0.0, 29.573]], "symbols": ["Te", "Pt", "Te", "Te", "Pt", "Te", "Te", "Pt", "Te", "Te", "Pt", "Te", "Te", "Pt", "Te", "Te", "Pt", "Te", "Al", "Al", "Al", "Al", "Al", "Al", "Al", "Ni", "Ni", "Ni", "Ni", "Ni", "Ni", "Ni", "Al", "Al", "Al", "Al", "Al", "Al", "Al", "Ni", "Ni", "Ni", "Ni", "Ni", "Ni", "Ni", "Al", "Al", "Al", "Al", "Al", "Al", "Al", "Ni", "Ni", "Ni", "Ni", "Ni", "Ni", "Ni", "Al", "Al", "Al", "Al", "Al", "Al", "Al", "Ni", "Ni", "Ni", "Ni", "Ni", "Ni", "Ni", "Al", "Al", "Al", "Al", "Al", "Al", "Al", "Ni", "Ni", "Ni", "Ni", "Ni", "Ni", "Ni", "Al", "Al", "Al", "Al", "Al", "Al", "Al", "Ni", "Ni", "Ni", "Ni", "Ni", "Ni", "Ni"], "positions_A": [[3.951, 0.801, 22.504], [3.948, 3.026, 21.021], [5.928, 1.843, 19.614], [5.927, 4.114, 22.482], [5.925, 6.479, 21.094], [7.903, 5.345, 19.734], [3.946, 7.686, 22.43], [3.947, 9.919, 20.978], [5.928, 8.782, 19.383], [5.926, 11.035, 22.419], [5.926, 13.382, 21.057], [7.905, 12.236, 19.706], [3.947, 14.536, 22.464], [3.948, 16.816, 21.042], [5.927, 15.705, 19.602], [5.927, 17.897, 22.5], [5.929, 20.19, 21.113], [7.908, 19.144, 19.596], [-0.0, 0.008, 17.105], [-0.0, 2.966, 17.067], [-0.0, 5.891, 17.085], [-0.002, 8.819, 17.062], [-0.0, 11.741, 17.07], [-0.001, 14.669, 17.068], [-0.0, 17.614, 17.088], [1.978, 1.524, 17.129], [1.979, 4.407, 16.983], [1.978, 7.403, 17.035], [1.978, 10.251, 17.04], [1.979, 13.22, 16.948], [1.978, 16.111, 17.12], [1.979, 19.067, 16.992], [1.979, 0.0, 15.091], [1.979, 2.938, 15.091], [1.979, 5.877, 15.091], [1.979, 8.816, 15.091], [1.979, 11.754, 15.091], [1.979, 14.692, 15.091], [1.979, 17.631, 15.091], [0.0, 1.469, 15.091], [0.0, 4.408, 15.091], [0.0, 7.346, 15.091], [0.0, 10.285, 15.091], [0.0, 13.223, 15.091], [0.0, 16.162, 15.091], [0.0, 19.1, 15.091], [0.0, 0.0, 13.088], [0.0, 2.938, 13.088], [0.0, 5.877, 13.088], [0.0, 8.816, 13.088], [0.0, 11.754, 13.088], [0.0, 14.692, 13.088], [0.0, 17.631, 13.088], [1.979, 1.469, 13.097], [1.979, 4.408, 13.097], [1.979, 7.346, 13.097], [1.979, 10.285, 13.097], [1.979, 13.223, 13.097], [1.979, 16.162, 13.097], [1.979, 19.1, 13.097], [1.979, 0.0, 11.097], [1.979, 2.938, 11.097], [1.979, 5.877, 11.097], [1.979, 8.816, 11.097], [1.979, 11.754, 11.097], [1.979, 14.692, 11.097], [1.979, 17.631, 11.097], [0.0, 1.469, 11.076], [0.0, 4.408, 11.076], [0.0, 7.346, 11.076], [0.0, 10.285, 11.076], [0.0, 13.223, 11.076], [0.0, 16.162, 11.076], [0.0, 19.1, 11.076], [0.0, 0.0, 9.082], [0.0, 2.938, 9.082], [0.0, 5.877, 9.082], [0.0, 8.816, 9.082], [0.0, 11.754, 9.082], [0.0, 14.692, 9.082], [0.0, 17.631, 9.082], [1.979, 1.469, 9.114], [1.979, 4.408, 9.114], [1.979, 7.346, 9.114], [1.979, 10.285, 9.114], [1.979, 13.223, 9.114], [1.979, 16.162, 9.114], [1.979, 19.1, 9.114], [1.979, 0.0, 7.003], [1.979, 2.938, 7.003], [1.979, 5.877, 7.003], [1.979, 8.816, 7.003], [1.979, 11.754, 7.003], [1.979, 14.692, 7.003], [1.979, 17.631, 7.003], [0.0, 1.469, 7.207], [0.0, 4.408, 7.207], [0.0, 7.346, 7.207], [0.0, 10.285, 7.207], [0.0, 13.223, 7.207], [0.0, 16.162, 7.207], [0.0, 19.1, 7.207]]}}], "notes_on_the_results": {"notes": ["a negative hole barrier means that there is none, and its size is overstated, by up to 0.33 eV, since in the slab's own method, which has no spin–orbit coupling, that band begins to fill so much later", "the sheet is chemically bound, by over 1 J/m², so mixed states may lie in its gap, and the barriers only say where the free sheet's edges would lie"]}, "run_times": ["starting structure from the learned potential PET-MAD, 2 runs (88 to 102 atoms): 45 to 48 s each on 16 vCPUs (AMD EPYC).", "r²SCAN+rVV10 relaxation in our DFT code (88 atoms): 470 s on 16 vCPUs (AMD EPYC).", "r²SCAN+rVV10 single point in our DFT code, 2 runs (88 to 102 atoms): 161 to 172 s each on 60 vCPUs (AMD EPYC, Intel Xeon).", "r²SCAN+rVV10 single points on the whole and its two parts in our DFT code (88 atoms): 414 s on 16 vCPUs (AMD EPYC).", "r²SCAN+rVV10 relaxation in our DFT code (102 atoms): 311 s on 60 vCPUs (AMD EPYC).", "r²SCAN+rVV10 single points on the whole and its two parts in our DFT code (102 atoms): 484 s on 60 vCPUs (Intel Xeon)."]}